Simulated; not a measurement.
{"formula": "Tl3MnIn3Cl8", "space_group": "R-3m", "property": "band gap", "method": {"name": "HSE06, without phonons or spin–orbit coupling, but for the values that name the coupling", "program": "dft", "known_error": "In our tests on 44 magnetic insulators of 3d metals, HSE06 missed the measured gap, mostly an edge of absorption, by 0.7 eV on average, and was usually too wide."}, "notes": ["Excitations within a partly filled d shell can absorb light far below this gap.", "That is with the moments along c, and is only an estimate, since a magnet's band edges may be other states in the two methods.", "The remaining notes are on the crystal's structure and ground state.", "r²SCAN+U+rVV10 can choose the wrong magnetic order, or give one to a crystal that really has none."], "caution": "The crystal's structure or ground state is in some doubt; see the notes after the results.", "values": {"band_gap_eV": 2.57, "gap_type": "direct", "valence_top_at": "Γ", "conduction_bottom_at": "Γ", "least_direct_gap_eV": 2.57, "band_gap_with_spin_orbit_eV": 2.46, "sizes_of_the_largest_moments_within_atomic_spheres_μB": {"Mn": 4.53}}, "structure": {"cell": {"a": 8.847, "c": 21.699}, "sites": [["Tl", "9d", 0.5, 0, 0.5], ["Mn", "3a", 0, 0, 0], ["In", "9e", 0.5, 0, 0], ["Cl", "6c", 0, 0, 0.251], ["Cl", "18h", 0.1376, 0.8624, 0.0681]], "relaxed_in": "r²SCAN+U+rVV10 (U = 1.7 eV on Mn)", "starting_structure": "a calculated one from the Alexandria database"}, "ground_state": {"method": "r²SCAN+U+rVV10", "program": "dft", "energy_above_hull_meV_per_atom": 88, "band_gap_eV": 2.08, "band_gap_with_spin_orbit_eV": 1.97, "magnetic_order": "ferromagnetic", "kind_of_order_is_decided_in_this_method": false}, "notes_on_the_results": {"notes": ["Both edges belong to the majority spin.", "The gap with spin–orbit coupling is HSE06's, less the 0.11 eV that the coupling takes from the gap in r²SCAN+U+rVV10 on this structure.", "The remaining notes are on the crystal's structure and ground state.", "The magnetic order is undecided, since the lowest states are too close to rank with confidence. The spins lie 8.8 Å or more apart and hardly couple, so they would be paramagnetic at all but the lowest temperatures.", "The gap depends on the order: in r²SCAN+U+rVV10 and on the same k-points, another state, with opposed spins and no net moment, has a gap that is 0.06 eV wider."]}, "run_times": {"this_property": ["HSE06 single point, 2 runs (15 atoms, 16 k-points, spin-polarised): 33 to 38 s each on 16 vCPUs (Intel Xeon).", "PBEsol+U single point (15 atoms, 9 k-points, spin-polarised): 8 s on 4 vCPUs (Intel Xeon).", "Together these used 19 vCPU-minutes."]}}